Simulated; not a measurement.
{"formula": "C6H13O2N", "space_group": "P1", "property": "a calculation that gave no result", "of": {"calculation": "a switching path"}, "method": {"name": "a switching path, for the crystal as relaxed in r²SCAN+rVV10", "program": "The DFT code for the ground state"}, "notes": ["The remaining notes are on the crystal's structure and ground state.", "In a crystal of molecules, the gap in r²SCAN+rVV10 was typically 35 to 45% narrower than by G₀W₀ in our tests."], "structure": {"cell": {"a": 5.088, "b": 5.377, "c": 13.363, "alpha": 92.7, "beta": 98.01, "gamma": 111.28}, "sites": [["C", "1a", 0, 0, 0], ["C", "1a", 0.0039, 0.7222, 0.0183], ["C", "1a", 0.0583, 0.3545, 0.5651], ["C", "1a", 0.0744, 0.692, 0.1319], ["C", "1a", 0.3098, 0.9446, 0.1886], ["C", "1a", 0.6303, 0.0893, 0.6423], ["C", "1a", 0.6471, 0.978, 0.4605], ["C", "1a", 0.757, 0.0977, 0.7536], ["C", "1a", 0.7732, 0.8263, 0.7763], ["C", "1a", 0.8255, 0.079, 0.5662], ["C", "1a", 0.8058, 0.612, 0.1809], ["C", "1a", 0.8514, 0.5243, 0.2865], ["H", "1a", 0.1838, 0.4383, 0.6405], ["H", "1a", 0.2044, 0.3434, 0.5138], ["H", "1a", 0.1495, 0.5245, 0.1341], ["H", "1a", 0.169, 0.6927, 0.8864], ["H", "1a", 0.2103, 0.4748, 0.9683], ["H", "1a", 0.2264, 0.1043, 0.1975], ["H", "1a", 0.3565, 0.0269, 0.795], ["H", "1a", 0.3888, 0.9072, 0.2642], ["H", "1a", 0.4229, 0.807, 0.9891], ["H", "1a", 0.4278, 0.9156, 0.6254], ["H", "1a", 0.491, 1.0195, 0.1485], ["H", "1a", 0.4919, 0.7732, 0.4579], ["H", "1a", 0.5285, 0.1064, 0.4385], ["H", "1a", 0.5781, 0.2688, 0.6342], ["H", "1a", 0.5721, 0.3567, 0.8109], ["H", "1a", 0.6267, 0.1417, 0.8931], ["H", "1a", 0.6341, 0.4488, 0.1316], ["H", "1a", 0.654, 0.4623, 0.3184], ["H", "1a", 0.7823, 0.9807, 0.4035], ["H", "1a", 0.7374, 0.7823, 0.1849], ["H", "1a", 0.7943, 0.5702, 0.9869], ["H", "1a", 0.9273, 0.9374, 0.5887], ["H", "1a", 0.9692, 0.2564, 0.7729], ["H", "1a", 0.92, 0.3536, 0.2838], ["H", "1a", 0.9615, 0.4959, 0.538], ["H", "1a", 1.0136, 0.6851, 0.3396], ["O", "1a", 0.2163, 0.1656, 0.9721], ["O", "1a", 0.5557, 0.6583, 0.803], ["O", "1a", 0.7814, 0.0449, 0.0151], ["O", "1a", 0.9972, 0.7874, 0.7649], ["N", "1a", 0.2154, 0.6714, 0.9624], ["N", "1a", 0.5672, 0.1599, 0.8175]], "relaxed_in": "r²SCAN+rVV10", "starting_structure": "a measured one from the Crystallography Open Database"}, "ground_state": {"method": "r²SCAN+rVV10", "program": "dft", "energy_above_hull_meV_per_atom": 63, "magnetic_order": "none"}, "notes_on_the_results": {"notes": ["The polarisation would be the change from a reference, a non-polar structure halfway to the reversed crystal, and each one that DFT was given couldn't be relaxed, or changed too far as it relaxed.", "The remaining notes are on the crystal's structure and ground state.", "Its volume ends 6% smaller than in the measured structure from which it began. The calculation leaves out thermal and zero-point expansion."]}, "run_times": {"this_calculation": ["r²SCAN+rVV10 relaxation, 2 runs (44 atoms): 16 s (140 k-points, 2 steps) and 18 s (32 k-points, 16 steps) on 16 vCPUs (AMD EPYC)."]}}